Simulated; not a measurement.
{"series": "Permittivity and gap: Ruddlesden–Popper Sr₄Zr₃O₁₀, as a (001) film under biaxial strain", "what_changes": "the strain", "about": "These values are gathered from the members' own records, and the series may have further members that aren't given here. A pair of members is compared in the methods that have both. The methods disagree on it if two put it in opposite orders, each by more than any stated margin, and it's otherwise too close to tell if one is within that margin. Signs are counted likewise. A percentage is null where the mean size is within the margin. Agreement between methods doesn't show that they're right.", "quantities": [{"quantity": "1000 over the static permittivity normal to the film", "methods_and_checks": ["DFT in VASP at 0 K, in small ordered cells, from structures that the learned potential PET-MAD proposed. Each functional has its own relaxations. A ferroelectric cell's permittivity is that of one frozen domain. So a dopant or strain that makes it more polar can lower it here, and yet raise it at room temperature, by bringing the Curie point nearer. No such permittivity has a check against measurements. Of the checks against measurements that bear on such cells, r²SCAN+rVV10 passed 2 and missed 1, as the members' records say."], "members": [{"member": "−2%", "note": "Its own record lists a doubt.", "r²SCAN+rVV10": 44.0, "PBEsol": 40.8, "LDA": 43.4}, {"member": "0%", "note": "Its own record lists a doubt.", "r²SCAN+rVV10": 47.6, "PBEsol": 44.9, "LDA": 48.1}, {"member": "+2%", "note": "Its own record lists a doubt.", "r²SCAN+rVV10": 51.3, "PBEsol": 48.7, "LDA": 52.4}], "agreement": {"margin": 0.5, "all methods": {"on_each_member's_sign": {"agree": 3, "disagree": 0}, "on_each_pair's_order": {"agree": 3, "disagree": 0}}, "PBEsol against r²SCAN+rVV10": {"on_each_member's_sign": {"agree": 3, "disagree": 0}, "on_each_pair's_order": {"agree": 3, "disagree": 0}, "mean_difference": -2.83, "mean_absolute_difference_as_percent_of_the_mean_size": 5.9, "mean_absolute_difference_in_changes_between_members_as_percent_of_their_mean_size": 8.2}, "LDA against r²SCAN+rVV10": {"on_each_member's_sign": {"agree": 3, "disagree": 0}, "on_each_pair's_order": {"agree": 3, "disagree": 0}, "mean_difference": 0.333, "mean_absolute_difference_as_percent_of_the_mean_size": 1.5, "mean_absolute_difference_in_changes_between_members_as_percent_of_their_mean_size": 23.3}}}, {"quantity": "1000 over the mean static permittivity", "methods_and_checks": ["DFT in VASP at 0 K, in small ordered cells, from structures that the learned potential PET-MAD proposed. Each functional has its own relaxations. A ferroelectric cell's permittivity is that of one frozen domain. So a dopant or strain that makes it more polar can lower it here, and yet raise it at room temperature, by bringing the Curie point nearer. No such permittivity has a check against measurements. Of the checks against measurements that bear on such cells, r²SCAN+rVV10 passed 2 and missed 1, as the members' records say."], "members": [{"member": "−2%", "note": "Its own record lists a doubt.", "r²SCAN+rVV10": 35.4, "PBEsol": 33.5, "LDA": 35.6}, {"member": "0%", "note": "Its own record lists a doubt.", "r²SCAN+rVV10": 34.8, "PBEsol": 33.0, "LDA": 36.8}, {"member": "+2%", "note": "Its own record lists a doubt.", "r²SCAN+rVV10": 26.3, "PBEsol": 25.1, "LDA": 30.4}], "agreement": {"margin": 0.5, "all methods": {"on_each_member's_sign": {"agree": 3, "disagree": 0}, "on_each_pair's_order": {"agree": 2, "disagree": 1}}, "PBEsol against r²SCAN+rVV10": {"on_each_member's_sign": {"agree": 3, "disagree": 0}, "on_each_pair's_order": {"agree": 2, "disagree": 0, "too_close_to_tell": 1}, "mean_difference": -1.63, "mean_absolute_difference_as_percent_of_the_mean_size": 5.1, "mean_absolute_difference_in_changes_between_members_as_percent_of_their_mean_size": 7.7}, "LDA against r²SCAN+rVV10": {"on_each_member's_sign": {"agree": 3, "disagree": 0}, "on_each_pair's_order": {"agree": 2, "disagree": 1}, "mean_difference": 2.1, "mean_absolute_difference_as_percent_of_the_mean_size": 6.5, "mean_absolute_difference_in_changes_between_members_as_percent_of_their_mean_size": 42.9}}}, {"quantity": "the permittivity between fields of ±1 MV/cm normal to the film", "methods_and_checks": ["DFT in VASP at 0 K, in small ordered cells, from structures that the learned potential PET-MAD proposed. Each functional has its own relaxations. For such cells it has no check against measurements."], "members": [{"member": "−2%", "note": "Its own record lists a doubt.", "r²SCAN+rVV10": 22.7, "PBEsol": 24.4, "LDA": 23.0}, {"member": "0%", "note": "Its own record lists a doubt.", "r²SCAN+rVV10": 21.0, "PBEsol": 22.3, "LDA": 20.8}, {"member": "+2%", "note": "Its own record lists a doubt.", "r²SCAN+rVV10": 19.5, "PBEsol": 20.5, "LDA": 19.1}], "agreement": {"margin": 0.7, "all methods": {"on_each_member's_sign": {"agree": 3, "disagree": 0}, "on_each_pair's_order": {"agree": 3, "disagree": 0}}, "PBEsol against r²SCAN+rVV10": {"on_each_member's_sign": {"agree": 3, "disagree": 0}, "on_each_pair's_order": {"agree": 3, "disagree": 0}, "mean_difference": 1.33, "mean_absolute_difference_as_percent_of_the_mean_size": 6.3, "mean_absolute_difference_in_changes_between_members_as_percent_of_their_mean_size": 21.9}, "LDA against r²SCAN+rVV10": {"on_each_member's_sign": {"agree": 3, "disagree": 0}, "on_each_pair's_order": {"agree": 3, "disagree": 0}, "mean_difference": -0.1, "mean_absolute_difference_as_percent_of_the_mean_size": 1.4, "mean_absolute_difference_in_changes_between_members_as_percent_of_their_mean_size": 21.9}}}, {"quantity": "the gap, in eV", "methods_and_checks": ["DFT in VASP at 0 K, in small ordered cells, from structures that the learned potential PET-MAD proposed. Each functional has its own relaxations, but for the hybrids and any G₀W₀, which are on the r²SCAN+rVV10 structures. Of the checks against measurements that bear on such cells, HSE06 passed 1 and missed none, as the members' records say."], "members": [{"member": "−2%", "note": "Its own record lists a doubt.", "r²SCAN+rVV10": 4.4, "PBEsol": 3.84, "LDA": 3.83, "HSE06": 5.48, "dielectric-dependent hybrid": 5.99}, {"member": "0%", "note": "Its own record lists a doubt.", "r²SCAN+rVV10": 4.3, "PBEsol": 3.75, "LDA": 3.79, "HSE06": 5.36, "dielectric-dependent hybrid": 5.88}, {"member": "+2%", "note": "Its own record lists a doubt.", "r²SCAN+rVV10": 4.07, "PBEsol": 3.53, "LDA": 3.57, "HSE06": 5.13, "dielectric-dependent hybrid": 5.64}], "agreement": {"margin": 0.02, "all methods": {"on_each_member's_sign": {"agree": 3, "disagree": 0}, "on_each_pair's_order": {"agree": 3, "disagree": 0}}, "PBEsol against r²SCAN+rVV10": {"on_each_member's_sign": {"agree": 3, "disagree": 0}, "on_each_pair's_order": {"agree": 3, "disagree": 0}, "mean_difference": -0.55, "mean_absolute_difference_as_percent_of_the_mean_size": 12.9, "mean_absolute_difference_in_changes_between_members_as_percent_of_their_mean_size": 6.1}, "LDA against r²SCAN+rVV10": {"on_each_member's_sign": {"agree": 3, "disagree": 0}, "on_each_pair's_order": {"agree": 3, "disagree": 0}, "mean_difference": -0.527, "mean_absolute_difference_as_percent_of_the_mean_size": 12.4, "mean_absolute_difference_in_changes_between_members_as_percent_of_their_mean_size": 21.2}, "HSE06 against r²SCAN+rVV10": {"on_each_member's_sign": {"agree": 3, "disagree": 0}, "on_each_pair's_order": {"agree": 3, "disagree": 0}, "mean_difference": 1.07, "mean_absolute_difference_as_percent_of_the_mean_size": 25.1, "mean_absolute_difference_in_changes_between_members_as_percent_of_their_mean_size": 6.1}, "dielectric-dependent hybrid against r²SCAN+rVV10": {"on_each_member's_sign": {"agree": 3, "disagree": 0}, "on_each_pair's_order": {"agree": 3, "disagree": 0}, "mean_difference": 1.58, "mean_absolute_difference_as_percent_of_the_mean_size": 37.1, "mean_absolute_difference_in_changes_between_members_as_percent_of_their_mean_size": 6.1}}}]}